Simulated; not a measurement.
{"property": "migration barrier of a dopant or an impurity", "host": "Ti", "host_structure": "hcp", "guest": "W", "defect": "W on a site of Ti, paired with a vacancy of Ti", "definition": "The highest point of the lowest path that was found on which the guest can travel without end in at least one direction, counted from the defect's lowest form (a form is a relaxed local minimum). As for diffusion in equilibrium, the path needn't pass through that form, though a guest that starts there has to get out of it first. Only paths on which the vacancy stays within 4.2 Å of the guest's site count, so the path has any way that the vacancy needs round the guest as well as their exchange. It leaves out the energy to form the vacancy.", "method": "Plane-wave PAW DFT in our DFT code, on the host's r²SCAN lattice, with the supercell fixed and all atoms free. Forms were relaxed from many starts and joined by climbing-image elastic bands, in r²SCAN at 420 eV, in 96 sites with 2×2×2 k-points. In all it took 24 relaxations and 24 bands in r²SCAN. r²SCAN's barrier is from single points on the deciding structures, at 520 eV with 4×4×3 k-points. It has no spin polarisation. There is no zero-point, thermal, spin–orbit or added dispersion term.", "known_errors": "r²SCAN missed 10 measured activation energies of solutes in Cu and Al by 0.23 eV on average (at worst 0.56 too low). No other host was checked. The search can miss a lower form or path. A second one, with other random starts and twice the effort, moved 3 of 97 barriers by over 0.1 eV. VASP, on the same structures, came within 0.02 eV of 18 r²SCAN barriers of closed-shell defects in hosts with a gap, on average, and 0.11 at worst.", "migration_barrier_eV": {"r2SCAN": 0.62}, "r2SCAN_barrier_is_for_travel": "within the (0 0 1) plane", "highest_hop_in_which_the_guest_moves": {"top_over_the_lowest_form_eV": {"r2SCAN": 0.62}, "top_over_its_own_lower_end_in_r2SCAN_as_relaxed_eV": 0.61}, "diffusion_by_thermal_vacancies": {"about": "The activation energy is the formation energy, less the binding (positive if they attract), plus the migration barrier, all in r²SCAN.", "r2SCAN_vacancy_formation_eV": 2.34, "r2SCAN_binding_of_the_lowest_pair_eV": 0.16, "r2SCAN_activation_energy_eV": 2.81}, "directions": {"about": "These are r²SCAN's as relaxed, and those by extent count from form A. Directions and planes are in the conventional cell, and stand for their equivalents, which together may span more dimensions than one path does. All but the lowest had a lighter search, and so are upper bounds.", "r2SCAN_barriers_by_extent_of_travel_eV": {"within the (0 0 1) plane": 0.61, "in all three dimensions": 0.66}}, "path": {"about": "Structures and energies here are r²SCAN's as relaxed, before the final single points, and energies count from form A. A letter stands for all of a form's copies by symmetry, and a hop may be taken either way. Up to five of the lowest forms are listed, with those on the path. Other atoms than those named may lie well off their sites.", "forms": {"A": {"r2SCAN_energy_eV": 0.0, "is": "W on a site of Ti, with a site of Ti empty 2.9 Å from its own. Nearest to the guest are 11 Ti at 2.81 to 2.90 Å."}, "B": {"r2SCAN_energy_eV": 0.0, "is": "W on a site of Ti, with a site of Ti empty 4.1 Å from its own. Nearest to the guest are 12 Ti at 2.78 to 3.03 Å."}, "C": {"r2SCAN_energy_eV": 0.03, "is": "W on a site of Ti, with a site of Ti empty 2.9 Å from its own. Nearest to the guest are 11 Ti at 2.75 to 3.01 Å."}, "D": {"r2SCAN_energy_eV": 0.55, "is": "W between the sites, which leaves two sites empty, 2.9 Å apart. Nearest to the guest are 1 Ti at 2.41 Å and 7 Ti at 2.77 to 2.94 Å."}}, "hops": [{"hop": 1, "between": ["A", "D"], "largest_moves": "W by 1.6 Å", "r2SCAN_energies_along_it_eV": [0.0, 0.06, 0.2, 0.44, 0.61, 0.55], "is_the_highest": true}, {"hop": 2, "between": ["C", "A"], "largest_moves": "Ti by 2.6 Å", "r2SCAN_energies_along_it_eV": [0.03, 0.08, 0.23, 0.34, 0.27, 0.15, 0.03, 0.0]}, {"hop": 3, "between": ["A", "A"], "largest_moves": "Ti by 2.7 Å", "r2SCAN_energies_along_it_eV": [0.0, 0.08, 0.28, 0.37, 0.37, 0.32, 0.12, 0.0]}], "a_sequence_of_hops_that_repeats": [1, 1, 2, 2, 3], "at_the_highest_saddle": "Nearest to the guest are 1 Ti at 2.50 Å and 5 Ti at 2.74 to 2.89 Å."}, "r2SCAN_as_relaxed_by_sites_in_the_supercell_eV": {"96": 0.61}, "structures": {"about": "The cells are the host's r²SCAN ones. The atoms are those within 4.5 Å of the guest, in Å from it, as r²SCAN relaxed them. The saddle needn't lie beside the lowest form.", "space_group": "P6_3/mmc (194)", "conventional_cell_ang": [[2.935, 0.0, 0.0], [-1.468, 2.542, 0.0], [0.0, 0.0, 4.639]], "supercell_ang": [[11.742, 0.0, 0.0], [-5.871, 10.168, 0.0], [0.0, 0.0, 13.918]], "lowest_form": ["W 0.00 0.00 0.00", "Ti 1.36 -0.79 2.33", "Ti 1.37 -0.79 -2.33", "Ti -0.14 1.69 2.25", "Ti -0.14 1.69 -2.25", "Ti 1.37 -2.49 0.00", "Ti 2.84 0.04 0.00", "Ti -2.85 0.07 0.00", "Ti -1.51 -0.78 -2.34", "Ti -1.52 -0.78 2.34", "Ti -1.53 -2.47 0.00", "Ti 1.30 2.60 0.00", "Ti 2.83 1.74 2.30", "Ti 2.83 1.74 -2.30", "Ti -0.09 -3.36 2.33", "Ti -0.09 -3.37 -2.33", "Ti -3.06 1.77 2.30", "Ti -3.06 1.77 -2.30"], "highest_saddle": ["W 0.00 0.00 0.00", "Ti -2.36 -0.83 0.00", "Ti 0.84 1.10 -2.37", "Ti 0.84 1.10 2.37", "Ti -0.66 -1.46 2.23", "Ti -0.66 -1.46 -2.23", "Ti 2.21 1.86 0.00", "Ti -2.09 1.01 -2.21", "Ti -2.09 1.01 2.21", "Ti -0.63 -3.18 0.00", "Ti 2.13 -1.42 -2.20", "Ti 2.13 -1.42 2.20", "Ti 3.64 -0.58 0.00", "Ti 2.14 -3.15 0.00", "Ti -3.58 1.96 0.00", "Ti -0.71 3.54 -2.23", "Ti -0.71 3.54 2.23", "Ti 0.80 4.36 0.00"]}, "warnings_in_any_run_including_those_set_aside": {"cutoff_below_recommended": "The cutoff of 420 eV is below the recommended 500 eV.", "neb_electronic_states": "The barrier may be based on energies from two different electronic states.", "neb_end_point": "The last end point is at least 0.537 eV higher than another geometry on the same side of the energy maximum, so the barrier from this end point is underestimated."}, "run_times": ["a stretch of the search, which is many r²SCAN relaxations and elastic bands, in our DFT code, 6 runs (95 atoms): 2,169 to 6,583 s each on 16 vCPUs (AMD EPYC).", "r²SCAN single point, at the higher cutoff and on the finer mesh, in our DFT code, 6 runs (95 atoms): 251 to 330 s each on 16 vCPUs (AMD EPYC).", "r²SCAN relaxation and single point of a cell without the pair, in our DFT code, 3 runs (95 to 96 atoms): 322 to 453 s each on 16 vCPUs (AMD EPYC)."]}